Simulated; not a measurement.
{"material": "monolayer ZrS₃ on NiSi₂(111)", "family": "contacts to monolayer semiconductors", "design": {"channel": "ZrS3", "contact": "NiSi2", "face": null}, "system": "monolayer ZrS₃ on NiSi₂(111)", "channel": "ZrS₃", "contact": "NiSi₂", "contact_structure": "fluorite", "contact_face": "(111)", "method": "One unstrained sheet on a slab of the contact, relaxed in r²SCAN+rVV10 by our DFT code, with 0.1 eV of Gaussian smearing, from a structure that the learned potential PET-MAD had chosen and relaxed. The free sheet's HSE06 band edges, with spin–orbit shifts from r²SCAN in VASP, are placed by the electrostatic potential at the sheet's innermost atoms. The values are the cells' weighted mean.", "check_against_measurements": {"summary": "Against published spectra of 18 monolayers on clean conductors (such as those of Bruix et al.), hole barriers were 0.20 eV off (root mean square, and 0.64 at worst), and the change from one channel to another 0.13 eV off, while three monolayer transistors' electron barriers (Xing et al. and Liu et al.) were 0.16 to 0.63 eV under the calculated ones. The change from one contact to another is much less sure: in those spectra it was 0.23 eV off, no better than predicting no change (0.20), and in devices, mostly of thicker flakes that were calculated as one sheet, it was 0.34 eV off against 0.42, a gain that rests on one laboratory's series, with only 5 of 14 large calculated changes measured at half their size or more. One more measured contact gave no result, as its relaxation didn't settle. A later comparison, with one spectrum each of MoSSe, WSSe, PtTe₂, phosphorene, arsenene and PbI₂ (such as that of Sakano et al.), was worse: their hole barriers were 0.38 eV off (0.73 for phosphorene), and a change of channel 0.41 eV, against 0.73 for predicting none. Beyond those, only the dichalcogenides of Mo and W, PtSe₂, InSe and GaSe were compared. The other properties, the metallic compounds and most of the other contacts weren't.", "properties": {"electron barrier": {"bar": "missed, with an error of 0.23 eV in a change of contact in spectra, against 0.20 for predicting no change, though it met the bar in devices and, over all the spectra, for a change of channel", "least_change_taken_as_resolved": "0.45 eV"}, "hole barrier": {"bar": "missed, with an error of 0.23 eV in a change of contact in spectra, against 0.20 for predicting no change, though it met the bar in devices and, over all the spectra, for a change of channel", "least_change_taken_as_resolved": "0.45 eV"}}, "failed": {"a barrier's change between two contacts, against spectra": "an error in a change of 0.23 eV, against a bar of 0.40 and 0.20 for predicting no change, though it beat that against devices"}}, "limits": "This is an ideal, clean and static contact to an undoped sheet, unlike a metal that is evaporated straight onto one. The free sheet's edges are moved rigidly, which leaves out the contact's screening of the gap and the mixing of their states. Barriers read from transistors can be far lower. Only pure Fe, Co and Ni have spin, and no charge density wave is looked for, though a contact's free top layer can relax into one. The sheet can shift one thin slab's work function by up to about 0.3 eV.", "definitions": "The electron barrier is the sheet's conduction edge less the Fermi level, and the hole barrier the Fermi level less its valence edge. The spacing is between the two facing planes of atoms. The work of separation parts the two without letting either relax.", "free_sheet": {"structure": "ZrSe₃ type", "lattice_A": [3.635, 5.155], "ionisation_energy_eV": 6.634, "electron_affinity_eV": 4.61}, "values": {"electron_barrier_eV": 0.117, "hole_barrier_eV": 1.907, "work_function_of_slab_underside_eV": 4.646, "vacuum_level_change_on_adding_sheet_eV": 0.115, "rigid_work_of_separation_J_per_m2": 0.36, "spacing_between_outer_planes_A": 3.06}, "cells": [{"contact_thickness": "9 planes", "contact_strains": [0.044, -0.0438], "area_A2": 74.94, "weight": 0.5, "values": {"electron_barrier_eV": 0.109, "hole_barrier_eV": 1.914, "work_function_of_slab_underside_eV": 4.619, "vacuum_level_change_on_adding_sheet_eV": 0.137, "rigid_work_of_separation_J_per_m2": 0.36, "spacing_between_outer_planes_A": 3.05}, "largest_force_eV_per_A": 0.011, "structure_from_learned_potential": {"cell_A": [[3.635, 0.0, 0.0], [0.0, 20.619, 0.0], [0.0, 0.0, 30.829]], "symbols": ["Zr", "Zr", "S", "S", "S", "S", "S", "S", "Zr", "Zr", "S", "S", "S", "S", "S", "S", "Zr", "Zr", "S", "S", "S", "S", "S", "S", "Zr", "Zr", "S", "S", "S", "S", "S", "S", "Si", "Si", "Si", "Si", "Si", "Si", "Ni", "Ni", "Ni", "Ni", "Ni", "Ni", "Si", "Si", "Si", "Si", "Si", "Si", "Si", "Si", "Si", "Si", "Si", "Si", "Ni", "Ni", "Ni", "Ni", "Ni", "Ni", "Si", "Si", "Si", "Si", "Si", "Si", "Si", "Si", "Si", "Si", "Si", "Si", "Ni", "Ni", "Ni", "Ni", "Ni", "Ni", "Si", "Si", "Si", "Si", "Si", "Si"], "positions_A": [[3.625, 20.416, 22.26], [5.44, 22.986, 19.468], [3.626, 21.951, 17.881], [5.441, 21.453, 23.824], [3.618, 24.017, 17.882], [5.442, 24.548, 23.773], [3.625, 22.997, 21.314], [5.443, 25.577, 20.318], [3.625, 25.578, 22.208], [5.439, 28.141, 19.424], [3.627, 27.158, 17.736], [5.441, 26.615, 23.77], [3.618, 29.219, 17.886], [5.442, 29.677, 23.78], [3.625, 28.145, 21.266], [5.442, 30.724, 20.344], [3.625, 30.717, 22.22], [5.44, 33.319, 19.458], [3.625, 32.255, 17.908], [5.44, 31.745, 23.786], [3.621, 34.316, 17.792], [5.443, 34.829, 23.808], [3.625, 33.299, 21.3], [5.443, 35.871, 20.359], [3.626, 35.869, 22.245], [5.44, 38.45, 19.488], [3.627, 37.422, 17.888], [5.441, 36.896, 23.811], [3.619, 39.488, 17.92], [5.442, 40.004, 23.829], [3.626, 38.447, 21.338], [5.443, 41.031, 20.385], [1.818, 17.121, 14.725], [0.001, 13.698, 14.736], [1.818, 10.24, 14.733], [0.001, 6.796, 14.737], [1.819, 3.372, 14.726], [0.001, -0.051, 14.716], [1.818, 14.898, 13.963], [0.001, 11.469, 13.963], [1.819, 8.013, 13.976], [0.001, 4.586, 13.951], [1.818, 1.151, 13.959], [0.001, 18.339, 13.954], [0.001, 16.112, 13.226], [1.818, 12.672, 13.23], [0.001, 9.239, 13.23], [1.818, 5.79, 13.226], [0.001, 2.364, 13.222], [1.818, 19.546, 13.222], [0.0, 18.328, 11.66], [1.817, 14.892, 11.66], [3.635, 11.455, 11.66], [1.817, 8.019, 11.66], [3.635, 4.582, 11.66], [1.817, 1.146, 11.66], [0.0, 16.037, 10.866], [1.817, 12.601, 10.866], [0.0, 9.164, 10.866], [1.817, 5.728, 10.866], [0.0, 2.291, 10.866], [1.817, 19.474, 10.866], [1.817, 17.183, 10.07], [0.0, 13.746, 10.07], [1.817, 10.31, 10.07], [0.0, 6.873, 10.07], [1.817, 3.436, 10.07], [0.0, 0.0, 10.07], [1.817, 19.474, 8.5], [3.635, 16.037, 8.5], [1.817, 12.601, 8.5], [3.635, 9.164, 8.5], [1.817, 5.728, 8.5], [0.0, 2.291, 8.5], [1.817, 17.183, 7.765], [0.0, 13.746, 7.765], [1.817, 10.31, 7.765], [0.0, 6.873, 7.765], [1.817, 3.436, 7.765], [0.0, 0.0, 7.765], [0.0, 18.328, 7.0], [1.817, 14.892, 7.0], [3.635, 11.455, 7.0], [1.817, 8.019, 7.0], [3.635, 4.582, 7.0], [1.817, 1.146, 7.0]]}, "structure_after_dft": {"cell_A": [[3.635, 0.0, 0.0], [0.0, 20.619, 0.0], [0.0, 0.0, 30.829]], "symbols": ["Zr", "Zr", "S", "S", "S", "S", "S", "S", "Zr", "Zr", "S", "S", "S", "S", "S", "S", "Zr", "Zr", "S", "S", "S", "S", "S", "S", "Zr", "Zr", "S", "S", "S", "S", "S", "S", "Si", "Si", "Si", "Si", "Si", "Si", "Ni", "Ni", "Ni", "Ni", "Ni", "Ni", "Si", "Si", "Si", "Si", "Si", "Si", "Si", "Si", "Si", "Si", "Si", "Si", "Ni", "Ni", "Ni", "Ni", "Ni", "Ni", "Si", "Si", "Si", "Si", "Si", "Si", "Si", "Si", "Si", "Si", "Si", "Si", "Ni", "Ni", "Ni", "Ni", "Ni", "Ni", "Si", "Si", "Si", "Si", "Si", "Si"], "positions_A": [[3.625, 20.412, 22.136], [5.443, 22.99, 19.386], [3.626, 21.959, 17.806], [5.443, 21.446, 23.706], [3.625, 24.029, 17.814], [5.443, 24.556, 23.679], [3.626, 22.996, 21.244], [5.443, 25.58, 20.228], [3.626, 25.585, 22.106], [5.443, 28.15, 19.324], [3.626, 27.138, 17.687], [5.443, 26.626, 23.671], [3.626, 29.206, 17.759], [5.443, 29.688, 23.667], [3.626, 28.152, 21.187], [5.443, 30.724, 20.226], [3.626, 30.725, 22.099], [5.443, 33.306, 19.344], [3.625, 32.235, 17.809], [5.443, 31.758, 23.669], [3.627, 34.296, 17.684], [5.443, 34.834, 23.664], [3.626, 33.304, 21.203], [5.443, 35.877, 20.216], [3.625, 35.873, 22.098], [5.442, 38.459, 19.364], [3.625, 37.441, 17.757], [5.443, 36.905, 23.669], [3.625, 39.507, 17.8], [5.443, 39.995, 23.705], [3.625, 38.453, 21.225], [5.443, 41.033, 20.264], [1.818, 17.082, 14.708], [0.0, 13.677, 14.728], [1.818, 10.217, 14.723], [0.001, 6.771, 14.721], [1.818, 3.354, 14.702], [0.001, -0.086, 14.708], [1.818, 14.861, 13.99], [0.001, 11.431, 14.002], [1.818, 7.98, 14.004], [0.001, 4.551, 13.981], [1.818, 1.114, 13.997], [0.001, 18.297, 13.989], [0.0, 16.068, 13.275], [1.818, 12.63, 13.282], [0.0, 9.198, 13.283], [1.818, 5.755, 13.275], [0.001, 2.32, 13.276], [1.818, 19.503, 13.274], [0.0, 18.328, 11.71], [1.817, 14.892, 11.71], [3.635, 11.455, 11.71], [1.817, 8.019, 11.71], [3.635, 4.582, 11.71], [1.817, 1.146, 11.71], [0.0, 16.037, 10.921], [1.817, 12.601, 10.921], [0.0, 9.164, 10.921], [1.817, 5.728, 10.921], [0.0, 2.291, 10.921], [1.817, 19.474, 10.921], [1.817, 17.183, 10.144], [0.0, 13.746, 10.144], [1.817, 10.31, 10.144], [0.0, 6.873, 10.144], [1.817, 3.436, 10.144], [0.0, 0.0, 10.144], [1.817, 19.474, 8.571], [3.635, 16.037, 8.571], [1.817, 12.601, 8.571], [3.635, 9.164, 8.571], [1.817, 5.728, 8.571], [0.0, 2.291, 8.571], [1.817, 17.183, 7.856], [0.0, 13.746, 7.856], [1.817, 10.31, 7.856], [0.0, 6.873, 7.856], [1.817, 3.436, 7.856], [0.0, 0.0, 7.856], [0.0, 18.328, 7.154], [1.817, 14.892, 7.154], [3.635, 11.455, 7.154], [1.817, 8.019, 7.154], [3.635, 4.582, 7.154], [1.817, 1.146, 7.154]]}}, {"contact_thickness": "12 planes", "contact_strains": [0.044, -0.0438], "area_A2": 74.94, "weight": 0.5, "values": {"electron_barrier_eV": 0.124, "hole_barrier_eV": 1.9, "work_function_of_slab_underside_eV": 4.672, "vacuum_level_change_on_adding_sheet_eV": 0.092, "rigid_work_of_separation_J_per_m2": 0.36, "spacing_between_outer_planes_A": 3.07}, "largest_force_eV_per_A": 0.005, "structure_from_learned_potential": {"cell_A": [[3.635, 0.0, 0.0], [0.0, 20.619, 0.0], [0.0, 0.0, 33.935]], "symbols": ["Zr", "Zr", "S", "S", "S", "S", "S", "S", "Zr", "Zr", "S", "S", "S", "S", "S", "S", "Zr", "Zr", "S", "S", "S", "S", "S", "S", "Zr", "Zr", "S", "S", "S", "S", "S", "S", "Si", "Si", "Si", "Si", "Si", "Si", "Ni", "Ni", "Ni", "Ni", "Ni", "Ni", "Si", "Si", "Si", "Si", "Si", "Si", "Si", "Si", "Si", "Si", "Si", "Si", "Ni", "Ni", "Ni", "Ni", "Ni", "Ni", "Si", "Si", "Si", "Si", "Si", "Si", "Si", "Si", "Si", "Si", "Si", "Si", "Ni", "Ni", "Ni", "Ni", "Ni", "Ni", "Si", "Si", "Si", "Si", "Si", "Si", "Si", "Si", "Si", "Si", "Si", "Si", "Ni", "Ni", "Ni", "Ni", "Ni", "Ni", "Si", "Si", "Si", "Si", "Si", "Si"], "positions_A": [[1.878, 18.706, 25.337], [3.692, 21.29, 22.586], [1.881, 20.263, 20.986], [3.694, 19.733, 26.902], [1.87, 22.33, 21.017], [3.692, 22.832, 26.935], [1.877, 21.283, 24.435], [3.693, 23.867, 23.494], [1.875, 23.866, 25.369], [3.689, 26.442, 22.583], [1.873, 25.409, 20.997], [3.691, 24.9, 26.935], [1.869, 27.474, 20.998], [3.691, 28.005, 26.895], [1.874, 26.45, 24.432], [3.692, 29.03, 23.44], [1.874, 29.032, 25.327], [3.688, 31.592, 22.54], [1.874, 30.597, 20.865], [3.69, 30.072, 26.888], [1.865, 32.66, 20.993], [3.692, 33.141, 26.888], [1.874, 31.601, 24.382], [3.693, 34.179, 23.449], [1.876, 34.177, 25.325], [3.693, 36.77, 22.553], [1.881, 35.7, 21.008], [3.691, 35.21, 26.888], [1.87, 37.759, 20.882], [3.695, 38.285, 26.9], [1.878, 36.755, 24.395], [3.696, 39.326, 23.45], [1.82, 17.132, 17.842], [0.002, 13.674, 17.84], [1.82, 10.232, 17.84], [-0.0, 6.807, 17.833], [1.818, 3.382, 17.822], [0.0, -0.064, 17.831], [1.819, 14.904, 17.066], [0.003, 11.448, 17.077], [1.817, 8.021, 17.054], [0.002, 4.585, 17.062], [1.817, 1.154, 17.056], [0.003, 18.331, 17.066], [0.001, 16.105, 16.336], [1.82, 12.674, 16.337], [0.0, 9.224, 16.332], [1.818, 5.798, 16.33], [-0.0, 2.361, 16.328], [1.819, 19.546, 16.332], [0.0, 18.328, 14.771], [1.817, 14.892, 14.771], [3.635, 11.455, 14.771], [1.817, 8.019, 14.771], [3.635, 4.582, 14.771], [1.817, 1.146, 14.771], [0.0, 16.037, 13.964], [1.817, 12.601, 13.964], [0.0, 9.164, 13.964], [1.817, 5.728, 13.964], [0.0, 2.291, 13.964], [1.817, 19.474, 13.964], [1.817, 17.183, 13.195], [0.0, 13.746, 13.195], [1.817, 10.31, 13.195], [0.0, 6.873, 13.195], [1.817, 3.436, 13.195], [0.0, 0.0, 13.195], [1.817, 19.474, 11.641], [3.635, 16.037, 11.641], [1.817, 12.601, 11.641], [3.635, 9.164, 11.641], [1.817, 5.728, 11.641], [0.0, 2.291, 11.641], [1.817, 17.183, 10.874], [0.0, 13.746, 10.874], [1.817, 10.31, 10.874], [0.0, 6.873, 10.874], [1.817, 3.436, 10.874], [0.0, 0.0, 10.874], [0.0, 18.328, 10.064], [1.817, 14.892, 10.064], [3.635, 11.455, 10.064], [1.817, 8.019, 10.064], [3.635, 4.582, 10.064], [1.817, 1.146, 10.064], [0.0, 0.0, 8.5], [1.817, 17.183, 8.5], [0.0, 13.746, 8.5], [1.817, 10.31, 8.5], [0.0, 6.873, 8.5], [1.817, 3.436, 8.5], [0.0, 18.328, 7.769], [1.817, 14.892, 7.769], [3.635, 11.455, 7.769], [1.817, 8.019, 7.769], [3.635, 4.582, 7.769], [1.817, 1.146, 7.769], [1.817, 19.474, 7.0], [3.635, 16.037, 7.0], [1.817, 12.601, 7.0], [3.635, 9.164, 7.0], [1.817, 5.728, 7.0], [0.0, 2.291, 7.0]]}, "structure_after_dft": {"cell_A": [[3.635, 0.0, 0.0], [0.0, 20.619, 0.0], [0.0, 0.0, 33.935]], "symbols": ["Zr", "Zr", "S", "S", "S", "S", "S", "S", "Zr", "Zr", "S", "S", "S", "S", "S", "S", "Zr", "Zr", "S", "S", "S", "S", "S", "S", "Zr", "Zr", "S", "S", "S", "S", "S", "S", "Si", "Si", "Si", "Si", "Si", "Si", "Ni", "Ni", "Ni", "Ni", "Ni", "Ni", "Si", "Si", "Si", "Si", "Si", "Si", "Si", "Si", "Si", "Si", "Si", "Si", "Ni", "Ni", "Ni", "Ni", "Ni", "Ni", "Si", "Si", "Si", "Si", "Si", "Si", "Si", "Si", "Si", "Si", "Si", "Si", "Ni", "Ni", "Ni", "Ni", "Ni", "Ni", "Si", "Si", "Si", "Si", "Si", "Si", "Si", "Si", "Si", "Si", "Si", "Si", "Ni", "Ni", "Ni", "Ni", "Ni", "Ni", "Si", "Si", "Si", "Si", "Si", "Si"], "positions_A": [[1.875, 18.705, 25.22], [3.694, 21.287, 22.476], [1.876, 20.266, 20.873], [3.693, 19.739, 26.79], [1.877, 22.332, 20.91], [3.693, 22.827, 26.815], [1.876, 21.284, 24.339], [3.693, 23.863, 23.374], [1.876, 23.863, 25.246], [3.692, 26.441, 22.493], [1.874, 25.409, 20.916], [3.693, 24.898, 26.816], [1.878, 27.479, 20.921], [3.692, 28.003, 26.792], [1.875, 26.446, 24.354], [3.692, 29.029, 23.342], [1.875, 29.033, 25.219], [3.691, 31.6, 22.439], [1.872, 30.583, 20.812], [3.692, 30.073, 26.785], [1.874, 32.653, 20.873], [3.692, 33.136, 26.786], [1.874, 31.601, 24.304], [3.692, 34.174, 23.346], [1.875, 34.173, 25.218], [3.692, 36.755, 22.466], [1.876, 35.69, 20.929], [3.692, 35.206, 26.789], [1.872, 37.754, 20.824], [3.692, 38.288, 26.787], [1.875, 36.753, 24.326], [3.692, 39.328, 23.339], [1.819, 17.12, 17.816], [0.002, 13.661, 17.824], [1.819, 10.217, 17.815], [0.001, 6.798, 17.803], [1.818, 3.358, 17.807], [0.001, -0.091, 17.809], [1.818, 14.875, 17.091], [0.002, 11.426, 17.093], [1.818, 7.997, 17.07], [0.001, 4.559, 17.086], [1.818, 1.123, 17.079], [0.002, 18.305, 17.078], [0.001, 16.076, 16.373], [1.819, 12.646, 16.376], [0.0, 9.202, 16.367], [1.818, 5.768, 16.37], [0.0, 2.331, 16.367], [1.819, 19.517, 16.368], [0.0, 18.328, 14.8], [1.817, 14.892, 14.8], [3.635, 11.455, 14.8], [1.817, 8.019, 14.8], [3.635, 4.582, 14.8], [1.817, 1.146, 14.8], [0.0, 16.037, 14.011], [1.817, 12.601, 14.011], [0.0, 9.164, 14.011], [1.817, 5.728, 14.011], [0.0, 2.291, 14.011], [1.817, 19.474, 14.011], [1.817, 17.183, 13.224], [0.0, 13.746, 13.224], [1.817, 10.31, 13.224], [0.0, 6.873, 13.224], [1.817, 3.436, 13.224], [0.0, 0.0, 13.224], [1.817, 19.474, 11.691], [3.635, 16.037, 11.691], [1.817, 12.601, 11.691], [3.635, 9.164, 11.691], [1.817, 5.728, 11.691], [0.0, 2.291, 11.691], [1.817, 17.183, 10.899], [0.0, 13.746, 10.899], [1.817, 10.31, 10.899], [0.0, 6.873, 10.899], [1.817, 3.436, 10.899], [0.0, 0.0, 10.899], [0.0, 18.328, 10.117], [1.817, 14.892, 10.117], [3.635, 11.455, 10.117], [1.817, 8.019, 10.117], [3.635, 4.582, 10.117], [1.817, 1.146, 10.117], [0.0, 0.0, 8.543], [1.817, 17.183, 8.543], [0.0, 13.746, 8.543], [1.817, 10.31, 8.543], [0.0, 6.873, 8.543], [1.817, 3.436, 8.543], [0.0, 18.328, 7.832], [1.817, 14.892, 7.832], [3.635, 11.455, 7.832], [1.817, 8.019, 7.832], [3.635, 4.582, 7.832], [1.817, 1.146, 7.832], [1.817, 19.474, 7.119], [3.635, 16.037, 7.119], [1.817, 12.601, 7.119], [3.635, 9.164, 7.119], [1.817, 5.728, 7.119], [0.0, 2.291, 7.119]]}}], "notes_on_the_results": {"notes": ["in the slab's own method the sheet's conduction edge lies at −0.09 eV from the Fermi level, so with 0.1 eV of smearing electrons enter that band and hold the Fermi level there; the electron barrier uses HSE06's edge with its spin–orbit shift, which lies at +0.21 eV from that one"]}, "run_times": ["starting structure from the learned potential PET-MAD, 2 runs (86 to 104 atoms): 66 to 92 s each on 16 vCPUs (AMD EPYC, Intel Xeon).", "r²SCAN+rVV10 relaxation in our DFT code (86 atoms): 908 s on 16 vCPUs (Intel Xeon).", "r²SCAN+rVV10 single point in our DFT code, 2 runs (86 to 104 atoms): 113 to 173 s each on 60 vCPUs (AMD EPYC).", "r²SCAN+rVV10 single points on the whole and its two parts in our DFT code (86 atoms): 274 s on 16 vCPUs (AMD EPYC).", "r²SCAN+rVV10 relaxation in our DFT code (104 atoms): 329 s on 60 vCPUs (AMD EPYC).", "r²SCAN+rVV10 single points on the whole and its two parts in our DFT code (104 atoms): 122 s on 60 vCPUs (AMD EPYC)."]}